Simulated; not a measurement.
{"formula": "Sc4Pd2AuGa", "space_group": "R-3m", "property": "Bader charges", "method": {"name": "r²SCAN, with Bader's analysis of the density", "program": "our DFT code", "known_error": "In our tests on over 100 crystals, our DFT code's and VASP's mean charges of an element differed by 0.01 e in the median, and by about 0.3 e at most, in perchlorates, where our DFT code's match a calculation with all the electrons."}, "notes": ["A Bader charge is not an oxidation state: in a salt it's usually smaller, and in an alloy it also counts how the atoms share the space.", "Our own script averages the atoms' charges, and gives any maximum of the density on a bond between two like atoms of a non-metal or metalloid to those atoms.", "Electrons between the atoms, as in an electride, count as an atom's unless the density has a maximum there.", "The values leave out spin–orbit coupling."], "structure": {"cell": {"a": 4.703, "c": 23.224}, "sites": [["Sc", "6c", 0, 0, 0.1239], ["Sc", "6c", 0, 0, 0.3751], ["Pd", "6c", 0, 0, 0.2437], ["Au", "3a", 0, 0, 0], ["Ga", "3b", 0, 0, 0.5]], "relaxed_in": "r²SCAN", "starting_structure": "a calculated one from the Alexandria database"}, "values": {"mean_charges_e": {"Sc": 1.58, "Pd": -1.63, "Au": -1.85, "Ga": -1.21}, "mean_basin_volumes_Å3": {"Sc": 11.2, "Pd": 25.8, "Au": 28.5, "Ga": 23.4}}, "ground_state": {"method": "r²SCAN", "program": "our DFT code", "energy_above_hull_meV_per_atom": 5, "magnetic_order": "none"}, "run_times": {"this_property": ["Our DFT code, r²SCAN single point with Bader charges (8 atoms, 784 k-points): 27 s on 4 vCPUs (AMD EPYC)."]}}